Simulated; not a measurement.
{"formula": "Ni0.25Cu0.75Nb2O6", "space_group": "Pbcn", "property": "random alloy", "of": {"alloy": "Ni1-xCuxNb2O6", "x": 0.75}, "method": {"name": "r²SCAN+U (U = 2.4 eV on Ni) on a special quasirandom cell of 108 atoms, at 0 K and without the entropy of mixing; the gap is HSE06's without spin–orbit coupling, from that cell's highest filled level to its lowest empty one", "program": "The DFT code, and icet 4.0 for the arrangement", "known_error": "In our tests on 44 magnetic insulators of 3d metals, HSE06 missed the measured gap, mostly an edge of absorption, by 0.7 eV on average, and was usually too wide."}, "notes": ["The gap is that of one small arrangement, whose outermost levels may lie on a few atoms, so it can differ in a larger cell.", "In our tests two codes' mixing energies differed by up to 1.3 meV per atom, which here would be 0.06 eV in the interaction parameter.", "r²SCAN+U can choose the wrong magnetic order for an end member, or give one to a crystal that really has none.", "The cell holds only 3 Ni atoms, so it is a rough stand-in for a random alloy.", "The distances are means over each shared site's 6 nearest atoms.", "The formation energy is relative to fcc Cu, Ni's fitted energy, bcc Nb and O₂'s fitted energy.", "r²SCAN binds monovalent Cu in oxides too weakly against divalent Cu and the metal, by about 0.1 eV for each Cu atom in our test against measurement. So it makes Cu₂O unstable against CuO and Cu, though the real one is stable."], "structure": {"cell": {"a": 14.157, "b": 5.755, "c": 5.003}, "sites": [[{"Ni": 0.25, "Cu": 0.75}, "4c", 0, 0.1551, 0.25], ["Nb", "8d", 0.1597, 0.3193, 0.7603], ["O", "8d", 0.0779, 0.1242, 0.9296], ["O", "8d", 0.0965, 0.3931, 0.4362], ["O", "8d", 0.2451, 0.3787, 0.0921]], "relaxed_in": "r²SCAN+U", "starting_structure": "one between the relaxed NiNb2O6 and CuNb2O6, both begun in the structure of NiNb2O6, which is a measured one from the Crystallography Open Database"}, "values": {"band_gap_eV": 3.45, "mixing_energy_meV_per_atom": 0.1, "interaction_parameter_eV_per_shared_site": 0.003, "formation_energy_eV_per_atom": -2.545, "net_spin_moment_μB_per_atom": 0.14, "mean_sizes_of_spin_moments_in_atomic_spheres_μB": {"Cu": 0.7, "Ni": 1.7}, "density_g_per_cm3": 5.61, "volume_Å3_per_atom": 11.32, "volume_above_vegards_law_percent": 0.2, "mean_nearest_neighbour_distances_Å": {"Ni–O": 2.08, "Cu–O": 2.09}}, "ground_state": {"method": "r²SCAN+U", "program": "dft", "energy_above_hull_meV_per_atom": 5}, "notes_on_the_results": {"notes": ["By a learned potential, CuNb2O6 would distort in this structure and gain 9 meV per atom. Its energy and volume leave that out, while the alloy's cell was free to distort, so the mixing energy may be too low, and the departure from Vegard's law may be the distortion's.", "Among measured and predicted phases the hull is of Nb2O5 (C2/c), NiNb2O6 (Pbcn) and CuO (C2/c), and lies 5 meV per atom below the end members in this structure, from which the mixing energy is taken.", "The cell's spins were started in the ferromagnetic order that was found for CuNb2O6, but any on Ni as they lie in NiNb2O6. No other start was tried, so a lower state may exist, and a real alloy's spins may be disordered. The mixing energy is taken from each end member's own lowest state, which for NiNb2O6 is ferromagnetic.", "The structure is the supercell's average, in NiNb2O6's symmetry, and the atoms lie up to 0.18 Å from its sites. A learned potential took the relaxation's first steps, and DFT finished it."]}, "run_times": {"this_property": ["The learned potential PET-OMat, first guess at the structure, which DFT may not use (36 atoms): 10 s on 4 vCPUs (AMD EPYC).", "r²SCAN+U single point, 5 runs (36 atoms, 24 k-points): from 15 s (light settings) to 40 s (spin-polarised, light settings) on 4 vCPUs (AMD EPYC), summing to 2.5 min.", "r²SCAN+U single point, 14 runs (spin-polarised): from 11 s (36 atoms, 24 k-points, light settings) to 77 s (36 atoms, 100 k-points) on 16 vCPUs, summing to 7.5 min.", "r²SCAN+U relaxation (36 atoms, 24 k-points, spin-polarised, 6 steps): 28 s on 16 vCPUs (Intel Xeon).", "r²SCAN+U single point with band energies (36 atoms, 100 k-points, bands at 49 k-points, spin-polarised): 2.1 min on 16 vCPUs (AMD EPYC).", "r²SCAN+U single point with band energies (36 atoms, 100 k-points, bands at 18 k-points, spin-polarised): 4 s on one H100 GPU.", "The learned potential PET-MAD, first guess at the structure, which DFT may not use (36 atoms): 11 s on 4 vCPUs (Intel Xeon).", "r²SCAN single point, 2 runs (36 atoms): 47 s (50 k-points, light settings) and 68 s (24 k-points, spin-polarised) on 4 vCPUs (Intel Xeon).", "r²SCAN single point, 19 runs (spin-polarised): from 8 s (36 atoms, 48 k-points, light settings) to 92 s (72 atoms, 30 k-points, light settings) on 16 vCPUs, summing to 14 min.", "r²SCAN relaxation (36 atoms, 50 k-points, spin-polarised, 7 steps): 21 s on 16 vCPUs (AMD EPYC).", "r²SCAN single point with band energies, 2 runs (36 atoms, 100 k-points, spin-polarised): 33 s (bands at 86 k-points) and 48 s (bands at 11 k-points) on 16 vCPUs.", "The learned potential PET-OMat, relaxations of the shaken end members, with the choice of their supercell (108 atoms): 94 s on 4 vCPUs (Intel Xeon).", "icet and the learned potential PET-OMat, search for a special quasirandom structure, and its relaxation to start DFT from (108 atoms): 1.8 min on 4 vCPUs (Intel Xeon).", "r²SCAN+U relaxation (108 atoms, 24 k-points, spin-polarised, 7 steps): 21 min on 16 vCPUs (Intel Xeon).", "r²SCAN+U single point (108 atoms, 40 k-points, spin-polarised): 11 min on 16 vCPUs (Intel Xeon).", "r²SCAN+U single point with band energies, 3 runs (108 atoms, 40 k-points, spin-polarised): from 4.8 min (bands at 22 k-points) to 29 min (bands at 56 k-points) on 16 vCPUs, summing to 59 min.", "HSE06 single point with band energies (108 atoms, 4 k-points, bands at 1 k-point, spin-polarised): 4.3 min on 32 vCPUs (Intel Xeon).", "Together these used 34 vCPU-hours and 4 s of an H100.", "Its runs, timed or not, include those on its pure end members."]}}